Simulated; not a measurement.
{"material": "Fm-3m TiC(100) on Ccce AuSn₄(010)", "family": "joints between two conductors", "design": {"substrate": "AuSn4", "film": "TiC", "fit": 1}, "method": "One abrupt interface between two stoichiometric slabs in vacuum, at 0 K, with the film strained to the substrate. Indices are on the axes of each space group's standard setting. Each crystal was relaxed beforehand in r²SCAN+rVV10 in VASP. The learned potential PET-MAD ranked its faces and endings, and with D3 chose the arrangement, and but for magnetic metals and some other magnets set the film's thinning and inner displacements and each slab's far face, which DFT holds as they are. r²SCAN+rVV10 in our DFT code (PAW, 480 eV, dipole correction) relaxed up to 6 Å on each side of the interface, and the same atoms of each slab alone, for up to three pairs of endings. The values are those of the pair with the highest work of separation less the cost of its two cuts, which is the potential's less what the bare slabs gain in DFT.", "check_against_measurements": {"summary": "The works were compared with published values for 30 pairs. The 6 pairs of solid elements, whose values rest on estimated surface energies, were 0.27 J/m² off (root mean square), but the 24 of a metal on a carbide, nitride or boride, mostly measured as liquid drops and then raised by 28% (the median by which the solid metals' calculated surface energies exceed their liquids' measured surface tensions), were 1.3 J/m² too high on average, and their differences hardly beat predicting none (1.15 against 1.26 J/m²). The work functions of 41 faces, nearly all of elements, were 0.31 eV off, and 0.11 eV too low on average. Works between other compounds, and the distance, are unchecked. About a fifth of the library was added after this comparison: most of its magnets, ordered alloys and semimetals, every crystal of over 24 atoms, and those with Pr, Nd or a noble gas.", "properties": {"work of separation": {"bar": "missed, with an error in a change of 1.18 J/m², against a bar of 0.45 and 1.44 for predicting no change", "least_change_taken_as_resolved": "1.45 J/m²"}, "contact potential": {"bar": "missed, with an error in a change of 0.41 eV, against a bar of 0.30 and 0.82 for predicting no change", "least_change_taken_as_resolved": "0.45 eV"}}}, "warnings": ["Nothing tests how far the two crystals would react in time, or whether this interface could be grown. Other faces, endings or oxygen contents can give very different values."], "caution": "Some of these results are doubtful; see the notes after them.", "substrate": {"formula": "AuSn4", "space_group": "Ccce", "lattice_lengths_A": [6.533, 11.803, 6.516], "face": "(010)", "cells_in_the_ending": 1, "outer_planes_before_relaxing": "Au, Sn₄ at 1.5 Å (the cut goes through a plane of Au₂, and leaves it partly filled, with Au)", "on_the_relaxed_bare_face": "each element's outermost atom lies at a depth of 0.0 Å for Au and 0.4 Å for Sn", "bare_work_function_eV": 4.35}, "film": {"formula": "TiC", "space_group": "Fm-3m", "lattice_lengths_A": [4.326, 4.326, 4.326], "face": "(100)", "cells_in_the_ending": 1, "outer_planes_before_relaxing": "TiC, TiC at 2.2 Å", "on_the_relaxed_bare_face": "each element's outermost atom lies at a depth of 0.0 Å for C and 0.1 Å for Ti", "note": "The lattice lengths are the unstrained crystal's, and the bare levels the strained film's.", "bare_work_function_eV": 4.58}, "fit": "9 cells of TiC(100) on 2 of AuSn₄(010), with [01-1] along [101], in 85.1 Å² and 148 atoms; the film is strained by +0.7% and +0.4% in the plane and −0.1% along its normal", "values": {"work_of_separation_J_per_m2": 1.58, "shortest_distance_across_A": 2.14, "contact_potential_eV": 0.23}, "standard_errors": {}, "definitions": {"work_of_separation_J_per_m2": "The energy to part the interface into two relaxed slabs, with the film still strained.", "shortest_distance_across_A": "The shortest distance between an atom of the substrate and one of the film.", "contact_potential_eV": "The film's work function less the substrate's, on the bare faces that join."}, "search": ["the learned potential PET-MAD, with D3's dispersion, relaxed 32 placings, and has a work of separation of 1.78 J/m² for this one", "AuSn₄ ends, before relaxing and in one cell of its face, in Au, Sn₄ at 1.5 Å (the cut goes through a plane of Au₂, and leaves it partly filled, with Au)", "TiC ends, before relaxing and in one cell of its face, in TiC, TiC at 2.2 Å"], "other_endings": [], "bonding": "shortest distance across 2.14 Å (C–Au, the film's atom first); contacts within 1.17 times their covalent radii and 0.7 Å of both atoms' shortest: C–Au 2.3 per nm² at 2.14–2.22 Å, C–Sn 8.2 per nm² at 2.28–2.34 Å", "structure": {"cell_A": [[6.516, 6.533, 0.0], [-6.516, 6.533, 0.0], [0.0, 0.0, 36.0]], "symbols": "Au Sn Sn Sn Sn Sn Sn Sn Sn Au Au Sn Sn Sn Sn Sn Sn Sn Sn Au Au Sn Sn Sn Sn Sn Sn Sn Sn Au Au Sn Sn Sn Sn Sn Sn Sn Sn Au Ti C Ti C Ti C Ti C Ti C Ti C Ti C Ti C Ti C Ti C Ti C Ti C Ti C Ti C Ti C Ti C Ti C Ti C Ti C Ti C Ti C Ti C Ti C Ti C Ti C Ti C Ti C Ti C Ti C Ti C Ti C Ti C Ti C Ti C Ti C Ti C Ti C Ti C Ti C Ti C Ti C Ti C Ti C Ti C Ti C Ti C Ti C Ti C Ti C Ti C Ti C Ti C Ti C Ti C", "substrate_atoms": 40, "positions_from_the_learned_potential_A": [[-0.0, 13.06, 6.53], [-1.82, 11.2, 6.97], [1.81, 1.85, 6.97], [-1.86, 8.36, 6.91], [1.85, 4.7, 6.91], [5.44, 5.46, 9.77], [1.08, 1.08, 9.77], [-2.18, 8.73, 9.8], [2.18, 4.35, 9.8], [-0.0, 3.27, 11.33], [-3.26, 6.53, 11.33], [-1.78, 8.32, 13.06], [-1.38, 5.11, 13.06], [4.9, 4.95, 13.17], [1.83, 4.46, 13.12], [-1.82, 9.55, 16.34], [0.42, 3.14, 16.38], [2.61, 5.31, 16.35], [-4.69, 7.9, 13.95], [-3.95, 7.46, 16.55], [-0.0, 6.52, 6.53], [-1.82, 4.67, 6.97], [1.81, 8.38, 6.97], [4.66, 8.36, 6.91], [-4.66, 4.7, 6.91], [-1.07, 5.46, 9.77], [1.08, 7.62, 9.77], [-2.18, 2.19, 9.8], [-4.34, 4.35, 9.8], [-0.0, 9.8, 11.33], [3.26, 6.53, 11.33], [-1.22, 1.45, 13.0], [-5.02, 5.05, 12.9], [3.03, 9.47, 14.06], [1.15, 7.51, 12.97], [4.75, 7.51, 16.39], [0.57, 11.81, 16.36], [-1.92, 5.39, 16.35], [0.52, 7.56, 16.37], [2.66, 9.66, 16.64], [-3.91, 7.48, 29.38], [0.43, 0.95, 29.47], [0.43, 0.95, 27.29], [-3.91, 7.48, 27.31], [-3.91, 7.48, 25.15], [0.43, 0.95, 25.16], [0.43, 0.95, 23.01], [-3.91, 7.48, 22.99], [-3.91, 7.48, 20.87], [0.43, 0.95, 20.83], [0.43, 0.94, 18.78], [-3.91, 7.48, 18.73], [-1.74, 9.66, 29.38], [2.61, 3.13, 29.47], [2.61, 3.13, 27.29], [-1.74, 9.66, 27.31], [-1.74, 9.66, 25.15], [2.61, 3.12, 25.16], [2.61, 3.13, 23.0], [-1.74, 9.66, 22.99], [-1.74, 9.66, 20.86], [2.6, 3.13, 20.83], [2.6, 3.13, 18.78], [-1.75, 9.65, 18.66], [0.43, 11.83, 29.38], [4.78, 5.3, 29.47], [4.78, 5.3, 27.29], [0.43, 11.84, 27.31], [0.43, 11.84, 25.15], [4.78, 5.3, 25.16], [4.78, 5.3, 23.01], [0.43, 11.84, 22.99], [0.43, 11.83, 20.86], [4.78, 5.3, 20.82], [4.78, 5.3, 18.77], [0.44, 11.83, 18.67], [-1.74, 5.3, 29.38], [-3.91, 5.3, 29.47], [-3.91, 5.3, 27.29], [-1.74, 5.3, 27.31], [-1.74, 5.3, 25.15], [-3.91, 5.3, 25.16], [-3.91, 5.3, 23.01], [-1.74, 5.3, 22.99], [-1.74, 5.31, 20.86], [-3.91, 5.3, 20.84], [-3.91, 5.31, 18.8], [-1.75, 5.31, 18.66], [0.43, 7.48, 29.38], [-1.74, 7.48, 29.47], [-1.74, 7.48, 27.29], [0.43, 7.48, 27.31], [0.43, 7.48, 25.15], [-1.74, 7.48, 25.16], [-1.74, 7.48, 23.01], [0.43, 7.48, 22.99], [0.43, 7.48, 20.86], [-1.73, 7.48, 20.83], [-1.73, 7.48, 18.78], [0.44, 7.48, 18.67], [2.61, 9.66, 29.38], [0.43, 9.66, 29.47], [0.43, 9.66, 27.29], [2.6, 9.66, 27.31], [2.61, 9.66, 25.15], [0.43, 9.66, 25.16], [0.43, 9.66, 23.01], [2.61, 9.66, 23.0], [2.6, 9.66, 20.87], [0.43, 9.66, 20.83], [0.42, 9.66, 18.78], [2.6, 9.66, 18.76], [0.43, 3.12, 29.38], [-1.74, 3.13, 29.47], [-1.74, 3.13, 27.29], [0.43, 3.12, 27.31], [0.43, 3.13, 25.15], [-1.74, 3.12, 25.16], [-1.74, 3.13, 23.01], [0.43, 3.13, 22.99], [0.43, 3.13, 20.86], [-1.73, 3.13, 20.83], [-1.73, 3.13, 18.79], [0.44, 3.12, 18.67], [2.61, 5.3, 29.38], [0.43, 5.3, 29.47], [0.43, 5.3, 27.29], [2.6, 5.3, 27.31], [2.61, 5.3, 25.15], [0.43, 5.3, 25.16], [0.44, 5.3, 23.01], [2.61, 5.3, 22.99], [2.6, 5.3, 20.86], [0.43, 5.3, 20.82], [0.43, 5.31, 18.76], [2.61, 5.3, 18.67], [4.78, 7.48, 29.38], [2.61, 7.48, 29.47], [2.61, 7.48, 27.29], [4.78, 7.48, 27.31], [4.78, 7.48, 25.15], [2.61, 7.48, 25.16], [2.61, 7.48, 23.01], [4.78, 7.48, 22.99], [4.78, 7.48, 20.86], [2.61, 7.47, 20.83], [2.61, 7.47, 18.8], [4.77, 7.48, 18.68]], "relaxed_positions_A": [[-0.0, 13.06, 6.53], [-1.82, 11.2, 6.97], [1.81, 1.85, 6.97], [-1.86, 8.36, 6.91], [1.85, 4.7, 6.91], [5.44, 5.46, 9.77], [1.08, 1.08, 9.77], [-2.18, 8.73, 9.8], [2.18, 4.35, 9.8], [0.0, 3.27, 11.33], [-3.26, 6.53, 11.33], [-1.77, 8.32, 13.09], [-1.38, 5.13, 13.02], [4.87, 4.93, 13.19], [1.8, 4.52, 13.14], [-1.85, 9.53, 16.41], [0.44, 3.1, 16.46], [2.6, 5.3, 16.42], [-4.65, 7.96, 13.93], [-3.98, 7.48, 16.58], [-0.0, 6.52, 6.53], [-1.82, 4.67, 6.97], [1.81, 8.38, 6.97], [4.66, 8.36, 6.91], [-4.66, 4.7, 6.91], [-1.07, 5.46, 9.77], [1.08, 7.62, 9.77], [-2.18, 2.19, 9.8], [-4.34, 4.35, 9.8], [0.0, 9.8, 11.33], [3.26, 6.53, 11.33], [-1.27, 1.43, 12.98], [-5.09, 5.12, 12.9], [3.03, 9.58, 14.08], [1.18, 7.58, 13.0], [4.72, 7.54, 16.44], [0.64, 11.78, 16.41], [-1.94, 5.39, 16.39], [0.55, 7.63, 16.43], [2.68, 9.67, 16.69], [-3.91, 7.48, 29.45], [0.44, 0.95, 29.55], [0.44, 0.95, 27.37], [-3.91, 7.48, 27.38], [-3.91, 7.48, 25.23], [0.44, 0.95, 25.24], [0.44, 0.95, 23.09], [-3.91, 7.48, 23.07], [-3.91, 7.48, 20.95], [0.43, 0.95, 20.9], [0.44, 0.94, 18.85], [-3.91, 7.48, 18.8], [-1.74, 9.66, 29.45], [2.61, 3.13, 29.55], [2.61, 3.13, 27.37], [-1.74, 9.66, 27.38], [-1.74, 9.66, 25.23], [2.61, 3.13, 25.24], [2.61, 3.13, 23.08], [-1.74, 9.66, 23.07], [-1.74, 9.66, 20.95], [2.61, 3.13, 20.9], [2.61, 3.12, 18.84], [-1.74, 9.66, 18.73], [0.44, 11.84, 29.45], [4.78, 5.3, 29.55], [4.78, 5.31, 27.37], [0.44, 11.84, 27.38], [0.44, 11.84, 25.23], [4.78, 5.3, 25.24], [4.78, 5.3, 23.09], [0.43, 11.84, 23.07], [0.44, 11.83, 20.95], [4.78, 5.3, 20.89], [4.78, 5.3, 18.85], [0.44, 11.83, 18.73], [-1.74, 5.3, 29.45], [-3.91, 5.3, 29.55], [-3.91, 5.31, 27.37], [-1.74, 5.3, 27.38], [-1.74, 5.31, 25.23], [-3.91, 5.3, 25.24], [-3.91, 5.3, 23.09], [-1.73, 5.31, 23.07], [-1.73, 5.31, 20.95], [-3.91, 5.31, 20.91], [-3.9, 5.31, 18.87], [-1.74, 5.31, 18.73], [0.44, 7.48, 29.45], [-1.74, 7.48, 29.55], [-1.74, 7.48, 27.37], [0.44, 7.48, 27.38], [0.44, 7.48, 25.23], [-1.74, 7.48, 25.24], [-1.74, 7.48, 23.09], [0.44, 7.48, 23.07], [0.44, 7.49, 20.95], [-1.73, 7.48, 20.9], [-1.74, 7.48, 18.86], [0.44, 7.49, 18.73], [2.61, 9.66, 29.45], [0.44, 9.66, 29.55], [0.44, 9.66, 27.37], [2.61, 9.66, 27.38], [2.61, 9.66, 25.23], [0.44, 9.66, 25.24], [0.44, 9.66, 23.08], [2.61, 9.66, 23.08], [2.61, 9.66, 20.95], [0.43, 9.66, 20.9], [0.44, 9.66, 18.85], [2.61, 9.66, 18.83], [0.44, 3.13, 29.45], [-1.74, 3.13, 29.55], [-1.74, 3.13, 27.37], [0.44, 3.13, 27.38], [0.44, 3.13, 25.23], [-1.74, 3.13, 25.24], [-1.74, 3.13, 23.08], [0.44, 3.13, 23.07], [0.44, 3.13, 20.95], [-1.73, 3.13, 20.9], [-1.74, 3.13, 18.86], [0.44, 3.13, 18.74], [2.61, 5.3, 29.45], [0.44, 5.3, 29.55], [0.44, 5.31, 27.37], [2.61, 5.3, 27.38], [2.61, 5.31, 25.23], [0.44, 5.3, 25.24], [0.44, 5.31, 23.09], [2.61, 5.3, 23.07], [2.61, 5.3, 20.95], [0.44, 5.31, 20.89], [0.43, 5.31, 18.84], [2.61, 5.31, 18.74], [4.78, 7.48, 29.45], [2.61, 7.48, 29.55], [2.61, 7.48, 27.37], [4.78, 7.48, 27.38], [4.78, 7.48, 25.23], [2.61, 7.48, 25.24], [2.61, 7.48, 23.08], [4.78, 7.48, 23.07], [4.78, 7.48, 20.95], [2.61, 7.48, 20.9], [2.61, 7.48, 18.86], [4.78, 7.48, 18.74]], "largest_force_eV_per_A": 0.024}, "notes_on_the_results": {"warnings": ["The joined cell has rearranged, moving an atom of Au in AuSn₄ by 2.5 Å, and another search could end elsewhere.", "In the joined cell, through much of the slab of AuSn₄, some distances between neighbours have changed by about 0.8 Å beyond any strain, so it may no longer have the structure that is named."]}, "run_times": ["structure search with the learned potential PET-MAD and D3 (148 atoms): 287 s on 16 vCPUs (AMD EPYC).", "r²SCAN+rVV10 relaxation of a slab in our DFT code, 3 runs (40 to 148 atoms): 42 to 337 s each on 16 vCPUs (AMD EPYC, Intel Xeon).", "r²SCAN+rVV10 single point of a slab in our DFT code, 3 runs (40 to 148 atoms): 50 to 271 s each on 16 vCPUs (AMD EPYC, Intel Xeon)."]}